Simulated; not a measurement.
{"formula": "TeO2", "space_group": "Pbca", "property": "orbital make-up of the electronic states", "method": {"name": "r²SCAN+rVV10, with Löwdin's projections of the states", "program": "our DFT code", "known_error": "In our tests on 61 crystals, our DFT code and VASP agreed within 0.05 eV on a centre and 1 point on a share nine times in ten, but another choice of orbitals often changes a share by 10 to 60% of itself, and typically moves a centre by 0.1 eV, or by 0.3 for an early metal's d and 0.7 for a metal's p."}, "notes": ["Our DFT code projects the states on free atoms' orbitals, made orthogonal by Löwdin's method, and our own script averages over energy, so counts and shares are approximate.", "A shell's centre is the mean energy of the middle 80% of its filled states, over all its element's atoms, and its marks are the means around their 10% and 90% points. Its count includes its share of the bonds, so a formally empty shell has one too.", "What a shell has below the lowest energy that is counted, as in the 2s bands of N, O and F, is left out, so its count can be short.", "Energies are from the valence-band top, and states are counted down to −12 eV, or −17 for Te 5s. A shell may have gaps between its marks, so its centre is a mean and needn't be a level. Weight in a distant band can pull a mark far out, and the centre too.", "The shares of the highest filled and the lowest empty state are means over any states that are degenerate with them. Those within 0.3 eV can differ, since a flatter band nearby can outweigh that state.", "The rest of the states lies in shells that aren't named, such as most elements' outer s, or in no orbital, as between the atoms.", "These states are calculated without spin–orbit coupling, which would split Te 5p.", "The remaining notes are on the crystal's structure and ground state.", "A real form can lie above another if it is made at high pressure or temperature. DFT can also misrank two forms, as r²SCAN puts rutile above anatase, and hcp Co above bcc.", "The gap in r²SCAN+rVV10 is typically 20 to 30% too narrow, by our tests."], "structure": {"cell": {"a": 5.358, "b": 5.611, "c": 12.159}, "sites": [["Te", "8c", 0.0205, 0.123, 0.1177], ["O", "8c", 0.139, 0.1697, 0.9715], ["O", "8c", 0.2137, 0.0808, 0.6666]], "relaxed_in": "r²SCAN+rVV10", "starting_structure": "a measured one from the Crystallography Open Database"}, "values": {"filled_shells": {"Te 5s": {"electrons_per_atom": 1.4, "centre_eV": -8.45, "lower_mark_eV": -11.8, "upper_mark_eV": -1.0}, "Te 5p": {"electrons_per_atom": 1.9, "centre_eV": -4.66, "lower_mark_eV": -7.2, "upper_mark_eV": -1.0}, "O 2p": {"electrons_per_atom": 5.0, "centre_eV": -3.18, "lower_mark_eV": -7.2, "upper_mark_eV": -1.2}}, "shares_within_0.3_eV_of_the_valence_band_top_percent": {"O 2p": 60, "Te 5p": 20, "Te 5s": 16, "the rest": 4}, "shares_within_0.3_eV_of_the_conduction_band_bottom_percent": {"Te 5p": 72, "O 2p": 7, "Te 5s": 1, "the rest": 20}, "shares_of_the_highest_filled_state_percent": {"O 2p": 64, "Te 5s": 17, "Te 5p": 16, "the rest": 3}, "shares_of_the_lowest_empty_state_percent": {"Te 5p": 74, "O 2p": 4, "the rest": 22}}, "ground_state": {"method": "r²SCAN+rVV10", "program": "our DFT code", "energy_above_hull_meV_per_atom": 7, "magnetic_order": "none"}, "notes_on_the_results": {"notes": ["The remaining notes are on the crystal's structure and ground state.", "The crystal lies 7 meV per atom above another structure of this formula, a measured one (COD 1530871) in space group P4_32_12, whose strongest bonds, judged by their lengths, form a three-dimensional network."]}, "run_times": {"this_property": ["Our DFT code, r²SCAN+rVV10 single point with density of states (24 atoms, 75 k-points, 550-point k-mesh for the density of states): 33 s on 16 vCPUs (AMD EPYC)."]}}